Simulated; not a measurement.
{"formula": "RaVF6", "space_group": "C2/m", "property": "Bader charges", "method": {"name": "r²SCAN+U (U = 1 eV on V), with Bader's analysis of the density", "program": "our DFT code", "known_error": "In our tests on over 100 crystals, our DFT code's and VASP's mean charges of an element differed by 0.01 e in the median, and by about 0.3 e at most, in perchlorates, where our DFT code's match a calculation with all the electrons."}, "notes": ["A Bader charge is not an oxidation state: in a salt it's usually smaller, and in an alloy it also counts how the atoms share the space.", "Our own script averages the atoms' charges, and gives any maximum of the density on a bond between two like atoms of a non-metal or metalloid to those atoms.", "The values leave out spin–orbit coupling.", "The remaining notes are on the crystal's structure and ground state.", "Nearly all the compounds of Ra from which the hull is built are copies of like elements' compounds, so a missing competing phase is likelier than usual.", "In our tests on five chlorides and bromides, the gap in r²SCAN with a U was up to 1.5 eV too narrow. We have tested no fluoride, whose gap may be several eV too narrow.", "r²SCAN+U can choose the wrong magnetic order, or give one to a crystal that really has none.", "A U can give moments to a compound with one d electron that really has none, as it does the metal SrVO₃, and VO₂, whose ions really pair.", "With a U, an order of the d orbitals can distort a crystal far more than it really does."], "caution": "The crystal's structure or ground state is in some doubt; see the notes after the results.", "values": {"mean_charges_e": {"Ra": 1.82, "V": 2.44, "F": -0.71}, "mean_basin_volumes_Å3": {"Ra": 26.4, "V": 6.4, "F": 14.4}}, "structure": {"cell": {"a": 6.563, "b": 7.573, "c": 4.913, "beta": 102.5}, "sites": [["Ra", "2a", 0, 0, 0], ["V", "2d", 0, 0.5, 0.5], ["F", "4i", 0.2338, 0, 0.5776], ["F", "8j", 0.0918, 0.3286, 0.7628]], "relaxed_in": "r²SCAN+U (U = 1 eV on V)", "starting_structure": "a calculated one, made by putting other elements into a structure from the Materials Project or the Crystallography Open Database, with its cell estimated from like compounds, by learned potentials and a fit to DFT's volumes"}, "ground_state": {"method": "r²SCAN+U", "program": "our DFT code", "energy_above_hull_meV_per_atom": 0, "magnetic_order": "ferromagnetic", "kind_of_order_is_decided_in_this_method": false}, "notes_on_the_results": {"notes": ["The remaining notes are on the crystal's structure and ground state.", "The crystal's structure is within 0.1 Å of space group R-3m.", "The crystal's relaxation began in space group R-3m with 8 atoms in the primitive cell, and didn't keep that symmetry.", "The magnetic order is undecided, since the lowest states are too close to rank with confidence.", "The gap depends on the order: in r²SCAN+U and on the same k-points, another state, with opposed spins and no net moment, has a gap that is 0.09 eV wider."]}, "run_times": {"this_property": ["Our DFT code, r²SCAN+U single point with Bader charges (8 atoms, 320 k-points, spin-polarised): 26 s on 16 vCPUs (Intel Xeon)."]}}